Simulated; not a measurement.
{"formula": "MoCrAl2B2", "space_group": "Amm2", "property": "orbital make-up of the electronic states", "method": {"name": "r²SCAN, with Löwdin's projections of the states", "program": "our DFT code", "known_error": "In our tests on 61 crystals, our DFT code and VASP agreed within 0.05 eV on a centre and 1 point on a share nine times in ten, but another choice of orbitals often changes a share by 10 to 60% of itself, and typically moves a centre by 0.1 eV, or by 0.3 for an early metal's d and 0.7 for a metal's p."}, "notes": ["Our DFT code projects the states on free atoms' orbitals, made orthogonal by Löwdin's method, and our own script averages over energy, so counts and shares are approximate.", "A shell's centre is the mean energy of the middle 80% of its filled states, over all its element's atoms, and its marks are the means around their 10% and 90% points. Its count includes its share of the bonds, so a formally empty shell has one too.", "Energies are from the Fermi level, and states are counted down to −17 eV. A shell may have gaps between its marks, so its centre is a mean and needn't be a level. Weight in a distant band can pull a mark far out, and the centre too.", "Densities of states are of both spins, and are converged to about 5%, except beside narrow peaks and in dips. Those at the Fermi level are averaged over about 0.1 eV, so beside a steep edge they take in its tail.", "The rest of the states lies in shells that aren't named, such as most elements' outer s, or in no orbital, as between the atoms. Most metals' empty p shells aren't projected on, so their neighbours' counts and shares take in part of that weight.", "The remaining notes are on the crystal's structure and ground state.", "r²SCAN puts the magnetic metals Cr, Fe and Co too low in energy beside many of their compounds, so one that has been made can seem unstable, most of all where that element is among its competing phases."], "values": {"filled_shells": {"Mo 4d": {"electrons_per_atom": 5.4, "centre_eV": -3.5, "lower_mark_eV": -7.7, "upper_mark_eV": -1.0}, "Cr 3d": {"electrons_per_atom": 5.3, "centre_eV": -2.41, "lower_mark_eV": -6.1, "upper_mark_eV": -0.7}, "Al 3p": {"electrons_per_atom": 2.1, "centre_eV": -4.7, "lower_mark_eV": -9.3, "upper_mark_eV": -1.6}, "B 2p": {"electrons_per_atom": 2.5, "centre_eV": -5.7, "lower_mark_eV": -9.9, "upper_mark_eV": -2.8}}, "states_at_the_fermi_level_per_eV_per_atom": 0.24, "mean_states_per_eV_per_atom_in_ranges_from_the_fermi_level": {"−1.5 to 0 eV": 0.41, "−0.3 to 0 eV": 0.22, "0 to 0.3 eV": 0.25, "0 to 1.5 eV": 0.45}, "shares_at_the_fermi_level_percent": {"Cr 3d": 52, "Mo 4d": 33, "Al 3p": 7, "B 2p": 5, "the rest": 3}, "states_at_the_fermi_level_per_eV_per_atom_of_its_element": {"Mo 4d": 0.47, "Cr 3d": 0.75, "Al 3p": 0.05, "B 2p": 0.036}}, "structure": {"cell": {"a": 3.031, "b": 3.108, "c": 13.868}, "sites": [["Mo", "2a", 0, 0, 0], ["Cr", "2b", 0.5, 0, 0.174], ["Al", "2a", 0, 0, 0.7793], ["Al", "2b", 0.5, 0, 0.3877], ["B", "2a", 0, 0, 0.6235], ["B", "2b", 0.5, 0, 0.5582]], "relaxed_in": "r²SCAN", "starting_structure": "a calculated one from the Materials Project"}, "ground_state": {"method": "r²SCAN", "program": "our DFT code", "energy_above_hull_meV_per_atom": 31, "magnetic_order": "none"}, "notes_on_the_results": {"notes": ["Within 1.5 eV of the Fermi level the density of states, per eV and atom and averaged over about 0.1 eV, is highest (0.85) at +0.90 eV. It stays above half of that from +0.58 to +1.13 eV. Within 1.5 eV of the Fermi level it is lowest (0.19) at −0.10 eV."]}, "run_times": {"this_property": ["Our DFT code, r²SCAN single point with density of states (6 atoms, 12×12×12 k-mesh, 22×22×22 k-mesh for the density of states): 36 s on 16 vCPUs (AMD EPYC)."]}}